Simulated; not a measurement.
{"formula": "Y2Co3Ge", "space_group": "P6_3/mmc", "property": "magnetocrystalline anisotropy and orbital moments", "method": {"name": "r²SCAN with spin–orbit coupling, in the projected form, by second variation, summed by tetrahedra, without the spins' canting", "program": "dft", "known_error": "On 20 ferromagnetic metals in our tests, given their measured structures and orders, it had the measured easy direction for 16 and the anisotropy constant within a factor of two for 10, but another order can reverse its sign. r²SCAN has no unique form for spins that can tilt. On 60 random magnets with small cells, in the DFT code but with smearing, older PAW data and coarser k-meshes, the spin–orbit part in its multicollinear form, which we trust less, differed from the projected form's by a median of 21%, and had the other sign for 6."}, "notes": ["The anisotropy is for 0 K, and includes the dipolar energy. We haven't tested the orbital moments against measurements.", "The remaining notes are on the crystal's structure and ground state.", "r²SCAN puts the magnetic metals Cr, Fe and Co too low in energy beside many of their compounds, so one that has been made can seem unstable, most of all where that element is among its competing phases.", "r²SCAN can give a metal moments that are too large, or that the real one lacks, and can choose the wrong order."], "structure": {"cell": {"a": 5.149, "c": 8.592}, "sites": [["Y", "4f", "1/3", "2/3", 0.0694], ["Co", "6h", 0.8252, 0.6504, 0.25], ["Ge", "2a", 0, 0, 0]], "relaxed_in": "r²SCAN", "starting_structure": "a calculated one from the Alexandria database"}, "values": {"anisotropy_constant_MJ_per_m3": -0.51, "anisotropy_energy_meV_per_magnetic_atom": -0.1, "easy_plane_at_right_angles_to": "c", "direction_is_clear_of_the_k_point_error": true, "field_that_turns_it_out_of_the_plane_T": 3.1, "spin_magnetisation_T": 0.42, "orbital_moments_μB": {"spins along c": {"Y": -0.005, "Co": 0.075}, "spins along a": {"Y": -0.016, "Co": 0.078}}}, "ground_state": {"method": "r²SCAN", "program": "dft", "energy_above_hull_meV_per_atom": 129, "magnetic_order": "ferromagnetic"}, "notes_on_the_results": {"notes": ["Spin–orbit coupling is added to the collinear state by second variation. In r²SCAN the spin moments within atomic spheres are Y −0.27, Co 1.67 μB.", "The spins lie in the plane at right angles to c. Along c they cost 0.104 meV per magnetic atom more, so K = −0.51 MJ/m³, to within about 0.03 from the k-points and how they are summed.", "In meV per magnetic atom, the energy along a less that along c is made of −0.073 from spin–orbit coupling in second variation with smearing, −0.013 from removing the smearing and −0.018 from the dipolar fields between the atoms (without a sample's shape). Half the change in each element's spin–orbit energy is Y −0.037, Co −0.019, Ge −0.019. That splits what two elements cause together equally between them, and would add up to the first part if second order were exact.", "Orbital moments are means over a site's atoms, projected on orthogonalised (Löwdin) atomic orbitals, in second variation, and positive where parallel to the atom's spin.", "As a magnet it has no easy axis, and so no magnetic hardness.", "The dipolar part is summed over the spin density of the run without spin–orbit coupling. It leaves out each atom's field on itself, taking an atom to be all the points that lie nearest to it. With touching spheres as the atoms, it would be −0.016 meV per magnetic atom, in place of −0.018.", "In its projected form, r²SCAN sees the spin density only along the direction that is being tested, so a tilt of the spins away from that direction has no exchange field. Symmetry lets the spins cant when they lie along some of these directions. The projected form leaves out the energy of that canting, which can exceed the whole anisotropy, and reverse its sign.", "The finest k-mesh has 1,960 points. The directions' energies are summed on it by tetrahedra, which have no smearing but converge more slowly with the k-mesh. The density, the spin and orbital moments and the elements' shares have a Gaussian smearing of 0.1 eV. The PAW data and the cutoff, of 561 eV, are the defaults of the DFT code."]}, "run_times": {"this_property": ["r²SCAN single point (12 atoms, 245 k-points, spin-polarised): 42 s on 4 vCPUs (Intel Xeon).", "NumPy and SciPy, dipolar sum over the spin density: 13 s on 4 vCPUs (Intel Xeon).", "r²SCAN single point with force-theorem magnetic anisotropy, continued from the converged state (12 atoms, 245 k-points, 1,960-point k-mesh for the non-self-consistent bands, spin-polarised): 6.2 min on 4 vCPUs (Intel Xeon).", "Together these used 28 vCPU-minutes."]}}